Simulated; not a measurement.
{"formula": "FeBO3", "space_group": "R-3c", "property": "shifts of the vibrations at Γ with pressure", "method": {"name": "harmonic modes at Γ, from force constants by displacements in r²SCAN+U, in cells with 2% less and more volume, with the shape and atoms relaxed, in the same magnetic order", "program": "The DFT code, with our own scripts for the modes and their slopes", "known_error": "We haven't tested a magnet's slopes against measurement, but in 14 insulators without moments, half of 62 measured slopes, all under 10 cm⁻¹ per GPa, were met within 0.4."}, "notes": ["A Grüneisen parameter is −d ln ν/d ln V, and a slope is that times the frequency over the bulk modulus, both at zero pressure and 0 K.", "Polar modes are taken at their transverse frequencies.", "In our tests, two codes' Grüneisen parameters differed by up to 0.15 for lines above 170 cm⁻¹, and mostly by up to 0.4 for those from 90 to 150, and none under 90 was compared.", "The remaining notes are on the crystal's structure and ground state.", "In our tests on oxides, the gap in r²SCAN with a U missed measured ones by 0.5 eV on average, and was about as often too wide as too narrow.", "r²SCAN+U can choose the wrong magnetic order, or give one to a crystal that really has none."], "structure": {"cell": {"a": 4.633, "c": 14.535}, "sites": [["Fe", "6b", 0, 0, 0], ["B", "6a", 0, 0, 0.25], ["O", "18e", 0.2972, 0, 0.25]], "relaxed_in": "r²SCAN+U (U = 2.5 eV on Fe)", "starting_structure": "a measured one from the Crystallography Open Database"}, "values": {"highest_mode_slope_cm-1_per_GPa": 4.2, "highest_mode_gruneisen_parameter": 0.66, "least_gruneisen_parameter_of_modes_from_50_cm-1": -0.19, "modes": [{"frequency_cm-1": 222, "symmetry": "Eu", "allowed_in": "infrared", "gruneisen_parameter": 0.55, "slope_cm-1_per_GPa": 0.7, "kinetic_energy_and_motion": "Fe 68%, O 30%"}, {"frequency_cm-1": 232, "symmetry": "A2u", "allowed_in": "infrared", "gruneisen_parameter": 1.34, "slope_cm-1_per_GPa": 1.6, "kinetic_energy_and_motion": "O 49%, Fe 45%"}, {"frequency_cm-1": 268, "symmetry": "Eu", "allowed_in": "infrared", "gruneisen_parameter": 1.17, "slope_cm-1_per_GPa": 1.7, "kinetic_energy_and_motion": "O 51%, Fe 49%"}, {"frequency_cm-1": 270, "symmetry": "Eg", "allowed_in": "Raman", "gruneisen_parameter": 1.45, "slope_cm-1_per_GPa": 2.1, "kinetic_energy_and_motion": "O 86%; shifts BO₃ groups"}, {"frequency_cm-1": 326, "symmetry": "A1u", "allowed_in": "neither Raman nor infrared", "gruneisen_parameter": 1.15, "slope_cm-1_per_GPa": 2.0, "kinetic_energy_and_motion": "Fe 100%"}, {"frequency_cm-1": 344, "symmetry": "Eu", "allowed_in": "infrared", "gruneisen_parameter": 2.75, "slope_cm-1_per_GPa": 5.0, "kinetic_energy_and_motion": "O 61%, Fe 34%; stretches Fe–O"}, {"frequency_cm-1": 363, "symmetry": "A2g", "allowed_in": "neither Raman nor infrared", "gruneisen_parameter": 1.02, "slope_cm-1_per_GPa": 2.0, "kinetic_energy_and_motion": "O 81%, B 19%; shifts BO₃ groups"}, {"frequency_cm-1": 387, "symmetry": "Eg", "allowed_in": "Raman", "gruneisen_parameter": 1.93, "slope_cm-1_per_GPa": 4.0, "kinetic_energy_and_motion": "O 98%; turns BO₃ groups"}, {"frequency_cm-1": 401, "symmetry": "A2u", "allowed_in": "infrared", "gruneisen_parameter": 2.22, "slope_cm-1_per_GPa": 4.7, "kinetic_energy_and_motion": "O 86%; turns BO₃ groups"}, {"frequency_cm-1": 496, "symmetry": "A2g", "allowed_in": "neither Raman nor infrared", "gruneisen_parameter": 1.53, "slope_cm-1_per_GPa": 4.0, "kinetic_energy_and_motion": "O 76%, B 24%; turns BO₃ groups"}, {"frequency_cm-1": 635, "symmetry": "Eg", "allowed_in": "Raman", "gruneisen_parameter": 0.62, "slope_cm-1_per_GPa": 2.1, "kinetic_energy_and_motion": "O 92%; bends BO₃ groups"}, {"frequency_cm-1": 653, "symmetry": "Eu", "allowed_in": "infrared", "gruneisen_parameter": 0.77, "slope_cm-1_per_GPa": 2.6, "kinetic_energy_and_motion": "O 91%; bends BO₃ groups"}, {"frequency_cm-1": 692, "symmetry": "A2u", "allowed_in": "infrared", "gruneisen_parameter": -0.19, "slope_cm-1_per_GPa": -0.7, "kinetic_energy_and_motion": "B 77%, O 23%; bends BO₃ groups"}, {"frequency_cm-1": 735, "symmetry": "A2g", "allowed_in": "neither Raman nor infrared", "gruneisen_parameter": 0.07, "slope_cm-1_per_GPa": 0.3, "kinetic_energy_and_motion": "B 57%, O 43%; bends BO₃ groups"}, {"frequency_cm-1": 929, "symmetry": "A1g", "allowed_in": "Raman", "gruneisen_parameter": 0.57, "slope_cm-1_per_GPa": 2.8, "kinetic_energy_and_motion": "O 100%; stretches B–O symmetrically"}, {"frequency_cm-1": 935, "symmetry": "A1u", "allowed_in": "neither Raman nor infrared", "gruneisen_parameter": 0.59, "slope_cm-1_per_GPa": 2.9, "kinetic_energy_and_motion": "O 100%; stretches B–O symmetrically"}, {"frequency_cm-1": 1210, "symmetry": "Eu", "allowed_in": "infrared", "gruneisen_parameter": 0.66, "slope_cm-1_per_GPa": 4.2, "kinetic_energy_and_motion": "B 75%, O 25%; stretches B–O antisymmetrically"}, {"frequency_cm-1": 1227, "symmetry": "Eg", "allowed_in": "Raman", "gruneisen_parameter": 0.66, "slope_cm-1_per_GPa": 4.2, "kinetic_energy_and_motion": "B 76%, O 24%; stretches B–O antisymmetrically"}], "bulk_modulus_GPa": 190, "percent_change_of_axes_for_1_percent_of_volume": {"a": 0.23, "c": 0.54}}, "measured": ["Measured: bulk modulus 188 GPa (synchrotron powder XRD in a diamond anvil cell at room temperature).", "Measured: bulk modulus 200.1 GPa (rhombohedral calcite-type, low-pressure high-spin, single crystal, 298 K, single-crystal XRD)."], "ground_state": {"method": "r²SCAN+U", "program": "dft", "energy_above_hull_meV_per_atom": 0, "magnetic_order": "antiferromagnetic"}, "notes_on_the_results": {"notes": ["A separate calculation of its harmonic spectrum, by frozen waves, found no imaginary mode at its own wavevectors."]}, "run_times": {"this_property": ["r²SCAN+U relaxation in a fixed cell, 5 runs (10 atoms, 448 k-points, spin-polarised): from 7 s (1 step) to 11 s (3 steps) on 16 vCPUs (AMD EPYC), summing to 46 s.", "r²SCAN+U finite-difference Γ-point phonons with their ground state, 3 runs (10 atoms, 196 k-points, spin-polarised): 41 to 66 s each on 16 vCPUs (AMD EPYC), summing to 2.7 min.", "Together these used 55 vCPU-minutes."]}}